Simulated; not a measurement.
{"material": "amorphous La₀.₇Zn₀.₃O₁.₁₆N₀.₁₃ on GaN", "family": "amorphous insulators on GaN and silicon carbide", "design": {"channel": "GaN", "host": "La", "guest": "Zn", "share": 0.3, "nitrogen": 0.1}, "what": "one periodic stack of amorphous La₀.₇Zn₀.₃O₁.₁₆N₀.₁₃ and GaN(0001), with two interfaces", "formula": "Ga120La33Zn14H18N127O62", "method": "Quenched from the melt with the learned potential PET-MAD, and partly relaxed in r²SCAN with the channel's inner planes held. The barriers use this stack's line-up, HSE06 edges for the channel, and dielectric-dependent PBE0 edges for the vibrating glass. The channel is two mirrored halves, whose backs are capped with hydrogen and face each other across a gap.", "check_against_measurements": {"summary": "Barriers for holes were compared with 18 photoemission values from three groups, mostly of simple oxides on GaN. A change of insulator within one group's values was 0.63 eV off, against 1.03 eV for predicting no change, but among the metal oxides alone it was hardly better than predicting no change. Barriers for electrons failed the same check (1.6 eV off, no better than no change), and oxynitrides, the interface's own dipole and the other properties are unchecked.", "properties": {"barrier for holes": {"bar": "missed, with an error in a change of 0.63 eV, where 0.5 was allowed and predicting no change gives 1.03", "least_change_taken_as_resolved": "0.65 eV"}}, "failed": {"barrier for electrons": "an error in a change of 1.63 eV, against a bar of 0.50 and 1.60 for predicting no change"}}, "known_limit": "Against 12 measured cases on GaN and SiC, ten of this method's conduction edges were within about 0.8 eV, as often high as low. MgO's was about 3 eV too low, and that of an oxide of Al and Ti 1.5 eV too high. So a change in the barrier for electrons between insulators was no better than predicting none.", "caveats": ["By our own rule, a cell is partly crystallised if its cations' strongest Bragg peak is over half a perfect crystal's. Glassy ones have 0.15 to 0.4 of it, and some lie between.", "The hybrid's gaps of these glasses can miss those of real films by about 2 eV either way. Silica's is 9.9 eV against a measured 8.9 (Afanas'ev and Stesmans, 2000), and MgO's barriers on GaN are 2.3 eV for holes and 0.1 for electrons, against a measured 1.2 and 2.8 (Supardan and colleagues, 2019)."], "against_photoemission": "This very pair wasn't compared. In the check's La₂O₃ on GaN, the barrier for holes is 0.97 eV below one group's measured value. Nitrogen moves the valence edge, and this design may miss by another amount.", "quench_ps": 13.8, "partly_crystallised": false, "strongest_bragg_peak_of_the_cations": 0.209, "barriers_ev": {"electrons": 0.958, "holes": -0.305}, "r2scan_gap_at_one_k_point_ev": 1.548, "largest_force_left_ev_angstrom": 0.402, "structure_from_learned_potential": {"lattice_angstrom": [[9.567, 5.524, 0.0], [-9.567, 5.524, 0.0], [0.0, 0.0, 48.888]], "sites_fractional": [["Ga", 0.9996, 0.5066, 0.5742], ["Ga", 0.1693, 0.8309, 0.5672], ["Ga", 0.0026, 0.0039, 0.5752], ["Ga", 0.1714, 0.3341, 0.5772], ["Ga", 0.3361, 0.6692, 0.5769], ["Ga", 0.3353, 0.1646, 0.5743], ["Ga", 0.5026, 0.4981, 0.5721], ["Ga", 0.6656, 0.8293, 0.5749], ["Ga", 0.5087, 0.0006, 0.5763], ["Ga", 0.6659, 0.3336, 0.5752], ["Ga", 0.8309, 0.6641, 0.5674], ["Ga", 0.8358, 0.169, 0.567], ["N", 0.1708, 0.666, 0.5599], ["N", 0.3385, 0.9979, 0.5615], ["N", 0.1687, 0.1674, 0.5613], ["N", 0.3337, 0.5013, 0.5619], ["N", 0.5018, 0.833, 0.5615], ["N", 0.4999, 0.3285, 0.56], ["N", 0.6684, 0.6684, 0.5589], ["N", 0.8338, 0.9995, 0.5611], ["N", 0.6684, 0.1687, 0.5606], ["N", 0.8303, 0.4976, 0.56], ["N", 0.0011, 0.8339, 0.5615], ["N", 0.0041, 0.338, 0.562], ["Ga", 0.1683, 0.6652, 0.52], ["Ga", 0.3364, 0.002, 0.5205], ["Ga", 0.1677, 0.168, 0.5214], ["Ga", 0.3328, 0.5004, 0.5217], ["Ga", 0.4995, 0.8328, 0.5217], ["Ga", 0.5001, 0.3327, 0.5206], ["Ga", 0.6651, 0.6668, 0.5194], ["Ga", 0.8328, 0.9979, 0.5204], ["Ga", 0.6649, 0.1668, 0.5202], ["Ga", 0.8324, 0.4977, 0.5199], ["Ga", 0.0002, 0.8348, 0.5196], ["Ga", 0.0031, 0.3355, 0.5207], ["N", 0.0, 0.5, 0.5077], ["N", 0.1667, 0.8333, 0.5077], ["N", 0.0, 0.0, 0.5077], ["N", 0.1667, 0.3333, 0.5077], ["N", 0.3333, 0.6667, 0.5077], ["N", 0.3333, 0.1667, 0.5077], ["N", 0.5, 0.5, 0.5077], ["N", 0.6667, 0.8333, 0.5077], ["N", 0.5, 0.0, 0.5077], ["N", 0.6667, 0.3333, 0.5077], ["N", 0.8333, 0.6667, 0.5077], ["N", 0.8333, 0.1667, 0.5077], ["Ga", 0.0, 0.5, 0.4677], ["Ga", 0.1667, 0.8333, 0.4677], ["Ga", 0.0, 0.0, 0.4677], ["Ga", 0.1667, 0.3333, 0.4677], ["Ga", 0.3333, 0.6667, 0.4677], ["Ga", 0.3333, 0.1667, 0.4677], ["Ga", 0.5, 0.5, 0.4677], ["Ga", 0.6667, 0.8333, 0.4677], ["Ga", 0.5, 0.0, 0.4677], ["Ga", 0.6667, 0.3333, 0.4677], ["Ga", 0.8333, 0.6667, 0.4677], ["Ga", 0.8333, 0.1667, 0.4677], ["N", 0.1667, 0.6667, 0.4546], ["N", 0.3333, 1.0, 0.4546], ["N", 0.1667, 0.1667, 0.4546], ["N", 0.3333, 0.5, 0.4546], ["N", 0.5, 0.8333, 0.4546], ["N", 0.5, 0.3333, 0.4546], ["N", 0.6667, 0.6667, 0.4546], ["N", 0.8333, 1.0, 0.4546], ["N", 0.6667, 0.1667, 0.4546], ["N", 0.8333, 0.5, 0.4546], ["N", 0.0, 0.8333, 0.4546], ["N", 1.0, 0.3333, 0.4546], ["Ga", 0.1667, 0.6667, 0.4145], ["Ga", 0.3333, 1.0, 0.4145], ["Ga", 0.1667, 0.1667, 0.4145], ["Ga", 0.3333, 0.5, 0.4145], ["Ga", 0.5, 0.8333, 0.4145], ["Ga", 0.5, 0.3333, 0.4145], ["Ga", 0.6667, 0.6667, 0.4145], ["Ga", 0.8333, 1.0, 0.4145], ["Ga", 0.6667, 0.1667, 0.4145], ["Ga", 0.8333, 0.5, 0.4145], ["Ga", 0.0, 0.8333, 0.4145], ["Ga", 1.0, 0.3333, 0.4145], ["N", 0.0, 0.5, 0.4014], ["N", 0.1667, 0.8333, 0.4014], ["N", 0.0, 0.0, 0.4014], ["N", 0.1667, 0.3333, 0.4014], ["N", 0.3333, 0.6667, 0.4014], ["N", 0.3333, 0.1667, 0.4014], ["N", 0.5, 0.5, 0.4014], ["N", 0.6667, 0.8333, 0.4014], ["N", 0.5, 0.0, 0.4014], ["N", 0.6667, 0.3333, 0.4014], ["N", 0.8333, 0.6667, 0.4014], ["N", 0.8333, 0.1667, 0.4014], ["Ga", 0.0, 0.5, 0.3614], ["Ga", 0.1667, 0.8333, 0.3614], ["Ga", 0.0, 0.0, 0.3614], ["Ga", 0.1667, 0.3333, 0.3614], ["Ga", 0.3333, 0.6667, 0.3614], ["Ga", 0.3333, 0.1667, 0.3614], ["Ga", 0.5, 0.5, 0.3614], ["Ga", 0.6667, 0.8333, 0.3614], ["Ga", 0.5, 0.0, 0.3614], ["Ga", 0.6667, 0.3333, 0.3614], ["Ga", 0.8333, 0.6667, 0.3614], ["Ga", 0.8333, 0.1667, 0.3614], ["N", 0.1667, 0.6667, 0.3483], ["N", 0.3333, 1.0, 0.3483], ["N", 0.1667, 0.1667, 0.3483], ["N", 0.3333, 0.5, 0.3483], ["N", 0.5, 0.8333, 0.3483], ["N", 0.5, 0.3333, 0.3483], ["N", 0.6667, 0.6667, 0.3483], ["N", 0.8333, 1.0, 0.3483], ["N", 0.6667, 0.1667, 0.3483], ["N", 0.8333, 0.5, 0.3483], ["N", 0.0, 0.8333, 0.3483], ["N", 1.0, 0.3333, 0.3483], ["H", 0.3333, 1.0, 0.3275], ["H", 0.1667, 0.1667, 0.3275], ["H", 0.3333, 0.5, 0.3275], ["H", 0.5, 0.8333, 0.3275], ["H", 0.6667, 0.6667, 0.3275], ["H", 0.6667, 0.1667, 0.3275], ["H", 0.8333, 0.5, 0.3275], ["H", 0.0, 0.8333, 0.3275], ["H", 1.0, 0.3333, 0.3275], ["Ga", 0.9943, 0.4989, 0.9999], ["Ga", 0.1671, 0.8246, 0.9972], ["Ga", 0.9791, 0.9783, 0.9999], ["Ga", 0.1675, 0.3379, 0.0002], ["Ga", 0.3423, 0.6679, 0.0005], ["Ga", 0.3243, 0.1637, 0.9958], ["Ga", 0.5039, 0.5005, 0.9995], ["Ga", 0.6865, 0.8356, 0.0014], ["Ga", 0.5037, 0.0012, 0.9973], ["Ga", 0.6658, 0.3356, 0.007], ["Ga", 0.8304, 0.6858, 0.0011], ["Ga", 0.8443, 0.1667, 0.9999], ["N", 0.1696, 0.6624, 0.0122], ["N", 0.3348, 0.9995, 0.0106], ["N", 0.156, 0.1593, 0.0108], ["N", 0.3381, 0.4995, 0.0133], ["N", 0.5113, 0.8385, 0.0116], ["N", 0.493, 0.3271, 0.0121], ["N", 0.6596, 0.6613, 0.0161], ["N", 0.8345, 0.0032, 0.0163], ["N", 0.6712, 0.1692, 0.0115], ["N", 0.8299, 0.5088, 0.0124], ["N", 0.0096, 0.8316, 0.0143], ["N", 0.0009, 0.338, 0.0138], ["Ga", 0.1673, 0.6669, 0.0525], ["Ga", 0.333, 0.9998, 0.0515], ["Ga", 0.1645, 0.1649, 0.0518], ["Ga", 0.3341, 0.5002, 0.0531], ["Ga", 0.5022, 0.8344, 0.0524], ["Ga", 0.4964, 0.3323, 0.0533], ["Ga", 0.6655, 0.6659, 0.0546], ["Ga", 0.8339, 0.0003, 0.0547], ["Ga", 0.6672, 0.1643, 0.0532], ["Ga", 0.8351, 0.5034, 0.0536], ["Ga", 0.0024, 0.8339, 0.0535], ["Ga", 0.0004, 0.3339, 0.0532], ["N", 0.0, 0.5, 0.0662], ["N", 0.1667, 0.8333, 0.0662], ["N", 0.0, 0.0, 0.0662], ["N", 0.1667, 0.3333, 0.0662], ["N", 0.3333, 0.6667, 0.0662], ["N", 0.3333, 0.1667, 0.0662], ["N", 0.5, 0.5, 0.0662], ["N", 0.6667, 0.8333, 0.0662], ["N", 0.5, 0.0, 0.0662], ["N", 0.6667, 0.3333, 0.0662], ["N", 0.8333, 0.6667, 0.0662], ["N", 0.8333, 0.1667, 0.0662], ["Ga", 0.0, 0.5, 0.1062], ["Ga", 0.1667, 0.8333, 0.1062], ["Ga", 0.0, 0.0, 0.1062], ["Ga", 0.1667, 0.3333, 0.1062], ["Ga", 0.3333, 0.6667, 0.1062], ["Ga", 0.3333, 0.1667, 0.1062], ["Ga", 0.5, 0.5, 0.1062], ["Ga", 0.6667, 0.8333, 0.1062], ["Ga", 0.5, 0.0, 0.1062], ["Ga", 0.6667, 0.3333, 0.1062], ["Ga", 0.8333, 0.6667, 0.1062], ["Ga", 0.8333, 0.1667, 0.1062], ["N", 0.1667, 0.6667, 0.1193], ["N", 0.3333, 1.0, 0.1193], ["N", 0.1667, 0.1667, 0.1193], ["N", 0.3333, 0.5, 0.1193], ["N", 0.5, 0.8333, 0.1193], ["N", 0.5, 0.3333, 0.1193], ["N", 0.6667, 0.6667, 0.1193], ["N", 0.8333, 1.0, 0.1193], ["N", 0.6667, 0.1667, 0.1193], ["N", 0.8333, 0.5, 0.1193], ["N", 0.0, 0.8333, 0.1193], ["N", 1.0, 0.3333, 0.1193], ["Ga", 0.1667, 0.6667, 0.1594], ["Ga", 0.3333, 1.0, 0.1594], ["Ga", 0.1667, 0.1667, 0.1594], ["Ga", 0.3333, 0.5, 0.1594], ["Ga", 0.5, 0.8333, 0.1594], ["Ga", 0.5, 0.3333, 0.1594], ["Ga", 0.6667, 0.6667, 0.1594], ["Ga", 0.8333, 1.0, 0.1594], ["Ga", 0.6667, 0.1667, 0.1594], ["Ga", 0.8333, 0.5, 0.1594], ["Ga", 0.0, 0.8333, 0.1594], ["Ga", 1.0, 0.3333, 0.1594], ["N", 0.0, 0.5, 0.1725], ["N", 0.1667, 0.8333, 0.1725], ["N", 0.0, 0.0, 0.1725], ["N", 0.1667, 0.3333, 0.1725], ["N", 0.3333, 0.6667, 0.1725], ["N", 0.3333, 0.1667, 0.1725], ["N", 0.5, 0.5, 0.1725], ["N", 0.6667, 0.8333, 0.1725], ["N", 0.5, 0.0, 0.1725], ["N", 0.6667, 0.3333, 0.1725], ["N", 0.8333, 0.6667, 0.1725], ["N", 0.8333, 0.1667, 0.1725], ["Ga", 0.0, 0.5, 0.2125], ["Ga", 0.1667, 0.8333, 0.2125], ["Ga", 0.0, 0.0, 0.2125], ["Ga", 0.1667, 0.3333, 0.2125], ["Ga", 0.3333, 0.6667, 0.2125], ["Ga", 0.3333, 0.1667, 0.2125], ["Ga", 0.5, 0.5, 0.2125], ["Ga", 0.6667, 0.8333, 0.2125], ["Ga", 0.5, 0.0, 0.2125], ["Ga", 0.6667, 0.3333, 0.2125], ["Ga", 0.8333, 0.6667, 0.2125], ["Ga", 0.8333, 0.1667, 0.2125], ["N", 0.1667, 0.6667, 0.2256], ["N", 0.3333, 1.0, 0.2256], ["N", 0.1667, 0.1667, 0.2256], ["N", 0.3333, 0.5, 0.2256], ["N", 0.5, 0.8333, 0.2256], ["N", 0.5, 0.3333, 0.2256], ["N", 0.6667, 0.6667, 0.2256], ["N", 0.8333, 1.0, 0.2256], ["N", 0.6667, 0.1667, 0.2256], ["N", 0.8333, 0.5, 0.2256], ["N", 0.0, 0.8333, 0.2256], ["N", 1.0, 0.3333, 0.2256], ["H", 0.3333, 1.0, 0.2465], ["H", 0.1667, 0.1667, 0.2465], ["H", 0.3333, 0.5, 0.2465], ["H", 0.5, 0.8333, 0.2465], ["H", 0.6667, 0.6667, 0.2465], ["H", 0.6667, 0.1667, 0.2465], ["H", 0.8333, 0.5, 0.2465], ["H", 0.0, 0.8333, 0.2465], ["H", 1.0, 0.3333, 0.2465], ["La", 0.0182, 0.0602, 0.7206], ["Zn", 0.1191, 0.3739, 0.7385], ["Zn", 0.3726, 0.162, 0.8626], ["O", 0.9597, 0.3522, 0.7575], ["La", 0.1368, 0.1756, 0.7963], ["O", 0.2618, 0.4799, 0.7982], ["Zn", 0.0844, 0.0238, 0.8598], ["La", 0.0625, 0.1615, 0.941], ["La", 0.7441, 0.0867, 0.7641], ["Zn", 0.8218, 0.9098, 0.9022], ["O", 0.9865, 0.2425, 0.8241], ["O", 0.7209, 0.3378, 0.721], ["O", 0.5928, 0.8551, 0.6635], ["O", 0.9278, 0.0139, 0.7693], ["O", 0.0533, 0.3271, 0.913], ["N", 0.1588, 0.8008, 0.957], ["La", 0.0889, 0.4744, 0.6392], ["O", 0.4694, 0.5502, 0.9055], ["O", 0.5449, 0.8186, 0.7603], ["O", 0.5521, 0.5206, 0.9625], ["O", 0.8088, 0.7341, 0.9006], ["O", 0.5756, 0.1428, 0.6706], ["O", 0.3415, 0.1504, 0.6115], ["O", 0.29, 0.5855, 0.6705], ["Zn", 0.4176, 0.6646, 0.8837], ["O", 0.4185, 0.0339, 0.8407], ["La", 0.7812, 0.0375, 0.843], ["O", 0.1933, 0.8181, 0.6693], ["La", 0.7546, 0.7902, 0.7839], ["O", 0.9905, 0.0635, 0.8899], ["O", 0.5531, 0.6359, 0.8063], ["O", 0.2131, 0.728, 0.7564], ["O", 0.5151, 0.0072, 0.9586], ["La", 0.4881, 0.62, 0.6398], ["La", 0.8128, 0.9747, 0.6416], ["O", 0.4073, 0.3212, 0.7973], ["La", 0.503, 0.977, 0.8842], ["O", 0.6751, 0.9382, 0.9141], ["La", 0.8404, 0.2566, 0.6914], ["O", 0.3988, 0.3572, 0.6546], ["Zn", 0.3503, 0.8362, 0.9432], ["La", 0.432, 0.4554, 0.8369], ["N", 0.301, 0.1708, 0.9564], ["La", 0.4268, 0.4827, 0.7628], ["O", 0.1655, 0.3304, 0.6146], ["O", 0.2132, 0.0027, 0.7947], ["O", 0.9735, 0.9676, 0.6729], ["La", 0.1835, 0.151, 0.6412], ["O", 0.4142, 0.8759, 0.7079], ["O", 0.8988, 0.9197, 0.8346], ["La", 0.0746, 0.8045, 0.7686], ["La", 0.7307, 0.1662, 0.9361], ["La", 0.4619, 0.1439, 0.7102], ["N", 0.2413, 0.2137, 0.8509], ["La", 0.8559, 0.7123, 0.8531], ["O", 0.7792, 0.0355, 0.7194], ["La", 0.8883, 0.634, 0.9372], ["O", 0.3032, 0.5394, 0.7295], ["O", 0.5495, 0.0143, 0.6127], ["N", 0.872, 0.1436, 0.9631], ["O", 0.7054, 0.3968, 0.9261], ["O", 0.2064, 0.7225, 0.8187], ["La", 0.4831, 0.1648, 0.7971], ["O", 0.6658, 0.3284, 0.6125], ["La", 0.3245, 0.392, 0.6953], ["La", 0.1816, 0.6572, 0.7044], ["O", 0.6672, 0.9669, 0.8044], ["La", 0.1478, 0.6678, 0.8686], ["O", 0.9334, 0.5102, 0.8434], ["Zn", 0.7725, 0.4766, 0.8134], ["O", 0.0331, 0.8369, 0.7241], ["O", 0.1036, 0.8574, 0.8594], ["O", 0.3698, 0.6827, 0.9626], ["La", 0.712, 0.5475, 0.7093], ["O", 0.0672, 0.2772, 0.701], ["N", 0.3325, 0.7609, 0.9051], ["O", 0.5354, 0.8232, 0.8552], ["O", 0.2454, 0.1178, 0.6942], ["O", 0.9585, 0.4909, 0.9628], ["N", 0.8268, 0.8228, 0.9728], ["Zn", 0.7796, 0.3657, 0.7567], ["Zn", 0.4033, 0.8659, 0.7484], ["Zn", 0.1042, 0.9052, 0.6855], ["O", 0.4965, 0.1976, 0.8915], ["La", 0.4325, 0.7598, 0.8086], ["O", 0.9781, 0.4882, 0.6826], ["La", 0.0488, 0.4644, 0.8026], ["O", 0.0044, 0.5544, 0.6091], ["O", 0.2671, 0.5284, 0.8589], ["La", 0.4106, 0.8921, 0.6508], ["Zn", 0.5047, 0.3321, 0.626], ["O", 0.6749, 0.8057, 0.6112], ["O", 0.7531, 0.1738, 0.8785], ["O", 0.1841, 0.3697, 0.963], ["O", 0.579, 0.6101, 0.6864], ["La", 0.1505, 0.53, 0.9376], ["La", 0.4747, 0.3518, 0.9274], ["O", 0.332, 0.6794, 0.6143], ["Zn", 0.6734, 0.1882, 0.6339], ["O", 0.8569, 0.2123, 0.6444], ["La", 0.0899, 0.2997, 0.8692], ["O", 0.5397, 0.5032, 0.6078], ["Zn", 0.2253, 0.9045, 0.8268], ["O", 0.5033, 0.068, 0.7564], ["O", 0.1962, 0.2566, 0.752], ["O", 0.4897, 0.375, 0.7236], ["O", 0.8737, 0.6723, 0.8002], ["N", 0.7328, 0.3154, 0.7929], ["O", 0.9765, 0.5674, 0.9015], ["La", 0.5817, 0.8004, 0.71], ["O", 0.6768, 0.6566, 0.7447], ["La", 0.7555, 0.3796, 0.8787], ["La", 0.5733, 0.7203, 0.9393], ["Zn", 0.2306, 0.9864, 0.9503], ["O", 0.6566, 0.4755, 0.846], ["O", 0.9995, 0.0058, 0.612]]}, "structure_after_r2scan": {"lattice_angstrom": [[9.567, 5.524, 0.0], [-9.567, 5.524, 0.0], [0.0, 0.0, 48.888]], "sites_fractional": [["Ga", 0.9992, 0.5074, 0.5744], ["Ga", 0.1677, 0.8286, 0.5688], ["Ga", 0.0026, 0.0043, 0.5756], ["Ga", 0.1711, 0.3346, 0.578], ["Ga", 0.336, 0.6688, 0.577], ["Ga", 0.3339, 0.1635, 0.5748], ["Ga", 0.5019, 0.4973, 0.5725], ["Ga", 0.6655, 0.8288, 0.5751], ["Ga", 0.5085, 0.9998, 0.5765], ["Ga", 0.6646, 0.3331, 0.5752], ["Ga", 0.8304, 0.6632, 0.5691], ["Ga", 0.835, 0.1689, 0.568], ["N", 0.171, 0.6658, 0.5598], ["N", 0.3369, 0.9965, 0.5618], ["N", 0.1684, 0.168, 0.5615], ["N", 0.3336, 0.5008, 0.5619], ["N", 0.502, 0.8327, 0.5614], ["N", 0.4986, 0.3276, 0.5601], ["N", 0.6685, 0.6674, 0.5592], ["N", 0.8339, 0.9999, 0.5612], ["N", 0.668, 0.1687, 0.5605], ["N", 0.8295, 0.4974, 0.56], ["N", 0.0005, 0.8333, 0.5617], ["N", 0.0035, 0.3381, 0.5622], ["Ga", 0.1685, 0.6656, 0.5203], ["Ga", 0.3359, 0.0015, 0.5211], ["Ga", 0.1678, 0.1683, 0.5218], ["Ga", 0.3327, 0.5003, 0.522], ["Ga", 0.4995, 0.8327, 0.5219], ["Ga", 0.4998, 0.3325, 0.521], ["Ga", 0.6655, 0.6667, 0.5199], ["Ga", 0.8328, 0.9983, 0.5208], ["Ga", 0.6651, 0.1668, 0.5206], ["Ga", 0.8322, 0.4981, 0.5203], ["Ga", 1.0, 0.8345, 0.5202], ["Ga", 0.003, 0.3355, 0.5212], ["N", 0.0, 0.5, 0.5077], ["N", 0.1667, 0.8333, 0.5077], ["N", 0.0, 0.0, 0.5077], ["N", 0.1667, 0.3333, 0.5077], ["N", 0.3333, 0.6667, 0.5077], ["N", 0.3333, 0.1667, 0.5077], ["N", 0.5, 0.5, 0.5077], ["N", 0.6667, 0.8333, 0.5077], ["N", 0.5, 0.0, 0.5077], ["N", 0.6667, 0.3333, 0.5077], ["N", 0.8333, 0.6667, 0.5077], ["N", 0.8333, 0.1667, 0.5077], ["Ga", 0.0, 0.5, 0.4677], ["Ga", 0.1667, 0.8333, 0.4677], ["Ga", 0.0, 0.0, 0.4677], ["Ga", 0.1667, 0.3333, 0.4677], ["Ga", 0.3333, 0.6667, 0.4677], ["Ga", 0.3333, 0.1667, 0.4677], ["Ga", 0.5, 0.5, 0.4677], ["Ga", 0.6667, 0.8333, 0.4677], ["Ga", 0.5, 0.0, 0.4677], ["Ga", 0.6667, 0.3333, 0.4677], ["Ga", 0.8333, 0.6667, 0.4677], ["Ga", 0.8333, 0.1667, 0.4677], ["N", 0.1667, 0.6667, 0.4546], ["N", 0.3333, 1.0, 0.4546], ["N", 0.1667, 0.1667, 0.4546], ["N", 0.3333, 0.5, 0.4546], ["N", 0.5, 0.8333, 0.4546], ["N", 0.5, 0.3333, 0.4546], ["N", 0.6667, 0.6667, 0.4546], ["N", 0.8333, 1.0, 0.4546], ["N", 0.6667, 0.1667, 0.4546], ["N", 0.8333, 0.5, 0.4546], ["N", 0.0, 0.8333, 0.4546], ["N", 1.0, 0.3333, 0.4546], ["Ga", 0.1667, 0.6667, 0.4145], ["Ga", 0.3333, 1.0, 0.4145], ["Ga", 0.1667, 0.1667, 0.4145], ["Ga", 0.3333, 0.5, 0.4145], ["Ga", 0.5, 0.8333, 0.4145], ["Ga", 0.5, 0.3333, 0.4145], ["Ga", 0.6667, 0.6667, 0.4145], ["Ga", 0.8333, 1.0, 0.4145], ["Ga", 0.6667, 0.1667, 0.4145], ["Ga", 0.8333, 0.5, 0.4145], ["Ga", 0.0, 0.8333, 0.4145], ["Ga", 1.0, 0.3333, 0.4145], ["N", 0.0, 0.5, 0.4014], ["N", 0.1667, 0.8333, 0.4014], ["N", 0.0, 0.0, 0.4014], ["N", 0.1667, 0.3333, 0.4014], ["N", 0.3333, 0.6667, 0.4014], ["N", 0.3333, 0.1667, 0.4014], ["N", 0.5, 0.5, 0.4014], ["N", 0.6667, 0.8333, 0.4014], ["N", 0.5, 0.0, 0.4014], ["N", 0.6667, 0.3333, 0.4014], ["N", 0.8333, 0.6667, 0.4014], ["N", 0.8333, 0.1667, 0.4014], ["Ga", 0.0, 0.5, 0.3614], ["Ga", 0.1667, 0.8333, 0.3614], ["Ga", 0.0, 0.0, 0.3614], ["Ga", 0.1667, 0.3333, 0.3614], ["Ga", 0.3333, 0.6667, 0.3614], ["Ga", 0.3333, 0.1667, 0.3614], ["Ga", 0.5, 0.5, 0.3614], ["Ga", 0.6667, 0.8333, 0.3614], ["Ga", 0.5, 0.0, 0.3614], ["Ga", 0.6667, 0.3333, 0.3614], ["Ga", 0.8333, 0.6667, 0.3614], ["Ga", 0.8333, 0.1667, 0.3614], ["N", 0.1667, 0.6667, 0.3483], ["N", 0.3333, 1.0, 0.3483], ["N", 0.1667, 0.1667, 0.3483], ["N", 0.3333, 0.5, 0.3483], ["N", 0.5, 0.8333, 0.3483], ["N", 0.5, 0.3333, 0.3483], ["N", 0.6667, 0.6667, 0.3483], ["N", 0.8333, 1.0, 0.3483], ["N", 0.6667, 0.1667, 0.3483], ["N", 0.8333, 0.5, 0.3483], ["N", 0.0, 0.8333, 0.3483], ["N", 1.0, 0.3333, 0.3483], ["H", 0.3333, 1.0, 0.3275], ["H", 0.1667, 0.1667, 0.3275], ["H", 0.3333, 0.5, 0.3275], ["H", 0.5, 0.8333, 0.3275], ["H", 0.6667, 0.6667, 0.3275], ["H", 0.6667, 0.1667, 0.3275], ["H", 0.8333, 0.5, 0.3275], ["H", 0.0, 0.8333, 0.3275], ["H", 1.0, 0.3333, 0.3275], ["Ga", 0.9923, 0.4991, 0.9994], ["Ga", 0.1644, 0.8246, 0.9973], ["Ga", 0.9776, 0.9783, 0.9995], ["Ga", 0.167, 0.3398, 0.9998], ["Ga", 0.3415, 0.6688, 1.0], ["Ga", 0.3218, 0.1632, 0.9958], ["Ga", 0.5043, 0.5021, 0.9991], ["Ga", 0.6859, 0.8361, 0.0011], ["Ga", 0.5025, 0.0026, 0.997], ["Ga", 0.6653, 0.3363, 0.0064], ["Ga", 0.8295, 0.6869, 0.0017], ["Ga", 0.8427, 0.1653, 0.9994], ["N", 0.1682, 0.662, 0.0122], ["N", 0.3332, 0.9996, 0.0108], ["N", 0.1549, 0.1615, 0.0108], ["N", 0.338, 0.5006, 0.013], ["N", 0.5107, 0.8395, 0.0115], ["N", 0.4924, 0.328, 0.0118], ["N", 0.658, 0.6617, 0.0163], ["N", 0.8339, 0.0032, 0.0164], ["N", 0.6708, 0.17, 0.0116], ["N", 0.8293, 0.5096, 0.0126], ["N", 0.0087, 0.8331, 0.0147], ["N", 0.9996, 0.3383, 0.0134], ["Ga", 0.1671, 0.6668, 0.0523], ["Ga", 0.3328, 0.9998, 0.0513], ["Ga", 0.1639, 0.1651, 0.0516], ["Ga", 0.3341, 0.5004, 0.0528], ["Ga", 0.5023, 0.8346, 0.0521], ["Ga", 0.4962, 0.3324, 0.053], ["Ga", 0.6652, 0.666, 0.0546], ["Ga", 0.8338, 0.0002, 0.0545], ["Ga", 0.6671, 0.1645, 0.0529], ["Ga", 0.8349, 0.5034, 0.0535], ["Ga", 0.0025, 0.8344, 0.0536], ["Ga", 0.0003, 0.3339, 0.0528], ["N", 0.0, 0.5, 0.0662], ["N", 0.1667, 0.8333, 0.0662], ["N", 0.0, 0.0, 0.0662], ["N", 0.1667, 0.3333, 0.0662], ["N", 0.3333, 0.6667, 0.0662], ["N", 0.3333, 0.1667, 0.0662], ["N", 0.5, 0.5, 0.0662], ["N", 0.6667, 0.8333, 0.0662], ["N", 0.5, 0.0, 0.0662], ["N", 0.6667, 0.3333, 0.0662], ["N", 0.8333, 0.6667, 0.0662], ["N", 0.8333, 0.1667, 0.0662], ["Ga", 0.0, 0.5, 0.1062], ["Ga", 0.1667, 0.8333, 0.1062], ["Ga", 0.0, 0.0, 0.1062], ["Ga", 0.1667, 0.3333, 0.1062], ["Ga", 0.3333, 0.6667, 0.1062], ["Ga", 0.3333, 0.1667, 0.1062], ["Ga", 0.5, 0.5, 0.1062], ["Ga", 0.6667, 0.8333, 0.1062], ["Ga", 0.5, 0.0, 0.1062], ["Ga", 0.6667, 0.3333, 0.1062], ["Ga", 0.8333, 0.6667, 0.1062], ["Ga", 0.8333, 0.1667, 0.1062], ["N", 0.1667, 0.6667, 0.1193], ["N", 0.3333, 1.0, 0.1193], ["N", 0.1667, 0.1667, 0.1193], ["N", 0.3333, 0.5, 0.1193], ["N", 0.5, 0.8333, 0.1193], ["N", 0.5, 0.3333, 0.1193], ["N", 0.6667, 0.6667, 0.1193], ["N", 0.8333, 1.0, 0.1193], ["N", 0.6667, 0.1667, 0.1193], ["N", 0.8333, 0.5, 0.1193], ["N", 0.0, 0.8333, 0.1193], ["N", 1.0, 0.3333, 0.1193], ["Ga", 0.1667, 0.6667, 0.1594], ["Ga", 0.3333, 1.0, 0.1594], ["Ga", 0.1667, 0.1667, 0.1594], ["Ga", 0.3333, 0.5, 0.1594], ["Ga", 0.5, 0.8333, 0.1594], ["Ga", 0.5, 0.3333, 0.1594], ["Ga", 0.6667, 0.6667, 0.1594], ["Ga", 0.8333, 1.0, 0.1594], ["Ga", 0.6667, 0.1667, 0.1594], ["Ga", 0.8333, 0.5, 0.1594], ["Ga", 0.0, 0.8333, 0.1594], ["Ga", 1.0, 0.3333, 0.1594], ["N", 0.0, 0.5, 0.1725], ["N", 0.1667, 0.8333, 0.1725], ["N", 0.0, 0.0, 0.1725], ["N", 0.1667, 0.3333, 0.1725], ["N", 0.3333, 0.6667, 0.1725], ["N", 0.3333, 0.1667, 0.1725], ["N", 0.5, 0.5, 0.1725], ["N", 0.6667, 0.8333, 0.1725], ["N", 0.5, 0.0, 0.1725], ["N", 0.6667, 0.3333, 0.1725], ["N", 0.8333, 0.6667, 0.1725], ["N", 0.8333, 0.1667, 0.1725], ["Ga", 0.0, 0.5, 0.2125], ["Ga", 0.1667, 0.8333, 0.2125], ["Ga", 0.0, 0.0, 0.2125], ["Ga", 0.1667, 0.3333, 0.2125], ["Ga", 0.3333, 0.6667, 0.2125], ["Ga", 0.3333, 0.1667, 0.2125], ["Ga", 0.5, 0.5, 0.2125], ["Ga", 0.6667, 0.8333, 0.2125], ["Ga", 0.5, 0.0, 0.2125], ["Ga", 0.6667, 0.3333, 0.2125], ["Ga", 0.8333, 0.6667, 0.2125], ["Ga", 0.8333, 0.1667, 0.2125], ["N", 0.1667, 0.6667, 0.2256], ["N", 0.3333, 1.0, 0.2256], ["N", 0.1667, 0.1667, 0.2256], ["N", 0.3333, 0.5, 0.2256], ["N", 0.5, 0.8333, 0.2256], ["N", 0.5, 0.3333, 0.2256], ["N", 0.6667, 0.6667, 0.2256], ["N", 0.8333, 1.0, 0.2256], ["N", 0.6667, 0.1667, 0.2256], ["N", 0.8333, 0.5, 0.2256], ["N", 0.0, 0.8333, 0.2256], ["N", 1.0, 0.3333, 0.2256], ["H", 0.3333, 1.0, 0.2465], ["H", 0.1667, 0.1667, 0.2465], ["H", 0.3333, 0.5, 0.2465], ["H", 0.5, 0.8333, 0.2465], ["H", 0.6667, 0.6667, 0.2465], ["H", 0.6667, 0.1667, 0.2465], ["H", 0.8333, 0.5, 0.2465], ["H", 0.0, 0.8333, 0.2465], ["H", 1.0, 0.3333, 0.2465], ["La", 0.016, 0.0559, 0.7205], ["Zn", 0.108, 0.3662, 0.7389], ["Zn", 0.3456, 0.1665, 0.8624], ["O", 0.9398, 0.3372, 0.7554], ["La", 0.1251, 0.1756, 0.7968], ["O", 0.2257, 0.441, 0.8006], ["Zn", 0.0609, 0.0269, 0.86], ["La", 0.0609, 0.1697, 0.9403], ["La", 0.7454, 0.0885, 0.7636], ["Zn", 0.8105, 0.9358, 0.902], ["O", 0.9427, 0.2139, 0.8201], ["O", 0.7211, 0.3479, 0.7186], ["O", 0.5936, 0.8569, 0.663], ["O", 0.9114, 0.0052, 0.7701], ["O", 0.0086, 0.3279, 0.9136], ["N", 0.1511, 0.7989, 0.9575], ["La", 0.0941, 0.4887, 0.6397], ["O", 0.4527, 0.5476, 0.9057], ["O", 0.5565, 0.8393, 0.7584], ["O", 0.5555, 0.525, 0.9623], ["O", 0.7758, 0.7482, 0.9061], ["O", 0.5737, 0.1471, 0.669], ["O", 0.3377, 0.1493, 0.6119], ["O", 0.2943, 0.5892, 0.6713], ["Zn", 0.3952, 0.6626, 0.8843], ["O", 0.3975, 0.0408, 0.8418], ["La", 0.7327, 0.0267, 0.8408], ["O", 0.1875, 0.8088, 0.6682], ["La", 0.7404, 0.7804, 0.7847], ["O", 0.9924, 0.0739, 0.8939], ["O", 0.5208, 0.6364, 0.8037], ["O", 0.2445, 0.7542, 0.7607], ["O", 0.5118, 0.0143, 0.9589], ["La", 0.4903, 0.6226, 0.6401], ["La", 0.8125, 0.9752, 0.642], ["O", 0.4056, 0.3201, 0.7987], ["La", 0.475, 0.9747, 0.8847], ["O", 0.6516, 0.9434, 0.913], ["La", 0.8429, 0.2593, 0.6915], ["O", 0.3982, 0.3551, 0.6555], ["Zn", 0.3486, 0.8418, 0.9438], ["La", 0.3986, 0.4566, 0.8366], ["N", 0.2919, 0.1696, 0.9567], ["La", 0.4166, 0.4689, 0.7629], ["O", 0.1645, 0.3348, 0.6152], ["O", 0.2042, 0.0002, 0.7936], ["O", 0.9667, 0.9586, 0.6733], ["La", 0.1819, 0.1501, 0.6426], ["O", 0.4144, 0.8799, 0.7058], ["O", 0.8608, 0.9154, 0.8426], ["La", 0.0722, 0.795, 0.7705], ["La", 0.7371, 0.1779, 0.9351], ["La", 0.4637, 0.1617, 0.7083], ["N", 0.2119, 0.2147, 0.8497], ["La", 0.8354, 0.7167, 0.8608], ["O", 0.782, 0.0375, 0.7178], ["La", 0.8708, 0.6355, 0.9379], ["O", 0.2905, 0.5354, 0.7313], ["O", 0.5528, 0.015, 0.6125], ["N", 0.8655, 0.1344, 0.9628], ["O", 0.6966, 0.396, 0.926], ["O", 0.1771, 0.7193, 0.8184], ["La", 0.4796, 0.1584, 0.7971], ["O", 0.6638, 0.3287, 0.6122], ["La", 0.3206, 0.399, 0.6954], ["La", 0.184, 0.6628, 0.7057], ["O", 0.6055, 0.9935, 0.8038], ["La", 0.1291, 0.6661, 0.867], ["O", 0.941, 0.4583, 0.8485], ["Zn", 0.7355, 0.4882, 0.8116], ["O", 0.0223, 0.8099, 0.7239], ["O", 0.0866, 0.8632, 0.8594], ["O", 0.3676, 0.6862, 0.9624], ["La", 0.7207, 0.5607, 0.7095], ["O", 0.0661, 0.2714, 0.7004], ["N", 0.3108, 0.7587, 0.9058], ["O", 0.4931, 0.8138, 0.8538], ["O", 0.2369, 0.1092, 0.6936], ["O", 0.9512, 0.4896, 0.9624], ["N", 0.8258, 0.8211, 0.9733], ["Zn", 0.7626, 0.3676, 0.7553], ["Zn", 0.4183, 0.8954, 0.7457], ["Zn", 0.0934, 0.8901, 0.6854], ["O", 0.4759, 0.2042, 0.8908], ["La", 0.4008, 0.762, 0.8027], ["O", 0.9895, 0.491, 0.6828], ["La", 0.0087, 0.4388, 0.8034], ["O", 0.0047, 0.5673, 0.6085], ["O", 0.2371, 0.5145, 0.8628], ["La", 0.4144, 0.9015, 0.6526], ["Zn", 0.5024, 0.3296, 0.6268], ["O", 0.678, 0.8051, 0.611], ["O", 0.733, 0.1685, 0.8769], ["O", 0.1823, 0.3773, 0.9627], ["O", 0.5845, 0.6158, 0.6857], ["La", 0.1478, 0.537, 0.9375], ["La", 0.4656, 0.3521, 0.9271], ["O", 0.3308, 0.6775, 0.6141], ["Zn", 0.6769, 0.1904, 0.6334], ["O", 0.8588, 0.2144, 0.6442], ["La", 0.0415, 0.2955, 0.8683], ["O", 0.5372, 0.5004, 0.608], ["Zn", 0.2087, 0.91, 0.8275], ["O", 0.5114, 0.094, 0.753], ["O", 0.1886, 0.2492, 0.7512], ["O", 0.486, 0.3809, 0.7234], ["O", 0.8679, 0.6818, 0.8028], ["N", 0.7326, 0.3391, 0.7924], ["O", 0.9348, 0.604, 0.8954], ["La", 0.5853, 0.8046, 0.71], ["O", 0.6715, 0.6562, 0.7457], ["La", 0.7361, 0.376, 0.8775], ["La", 0.5735, 0.7233, 0.9373], ["Zn", 0.2226, 0.9848, 0.9503], ["O", 0.6488, 0.4897, 0.8464], ["O", 0.0011, 0.0087, 0.6122]]}, "definitions": "The barrier for holes is the channel's valence edge less the insulator's, and that for electrons is the insulator's conduction edge less the channel's. By our own rule, the glass's valence edge passes over one filled level for every 20 anions, which in oxides usually puts it 0.2 to 0.7 eV under the highest, and with nitrogen can put it further. Its conduction edge passes over up to as many empty levels that are spread over fewer than ten atoms.", "run_times": ["r²SCAN and HSE06 on the channel's crystal (4 atoms): 11 s on 16 vCPUs (Intel Xeon).", "melt, quench and vibrations of the glass with PET-MAD, 6 runs (98 atoms): 1,803 to 2,011 s each on 4 vCPUs (AMD EPYC).", "r²SCAN relaxation of the glass in the DFT code, 6 runs (98 atoms): 229 to 930 s each on 16 vCPUs (AMD EPYC, Intel Xeon).", "levels of the glass in the DFT code, once with HSE06 and twice with dielectric-dependent PBE0, 6 runs (98 atoms): 443 to 724 s each on 16 vCPUs (AMD EPYC, Intel Xeon).", "melt and quench of the insulator on the channel with PET-MAD, 10 runs (284 atoms): 761 to 2,189 s each on 16 vCPUs (AMD EPYC, Intel Xeon).", "r²SCAN relaxation of the stack in the DFT code, 10 runs (374 atoms): 537 to 1,206 s each on 16 vCPUs (AMD EPYC, Intel Xeon)."]}